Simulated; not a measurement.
{"formula": "Ta2NiSe5", "space_group": "Cmcm", "property": "Bader charges", "method": {"name": "r²SCAN+rVV10, with Bader's analysis of the density", "program": "our DFT code", "known_error": "In our tests on over 100 crystals, our DFT code's and VASP's mean charges of an element differed by 0.01 e in the median, and by about 0.3 e at most, in perchlorates, where our DFT code's match a calculation with all the electrons."}, "notes": ["Sites are numbered by element in the order of the structure's list, and are given only where an element's atoms differ by 0.05 e or more.", "A Bader charge is not an oxidation state: in a salt it's usually smaller, and in an alloy it also counts how the atoms share the space.", "Our own script averages the atoms' charges, and gives any maximum of the density on a bond between two like atoms of a non-metal or metalloid to those atoms.", "Electrons between the atoms, as in an electride, count as an atom's unless the density has a maximum there.", "The values leave out spin–orbit coupling."], "caution": "The crystal's structure or ground state is in some doubt; see the notes after the results.", "structure": {"cell": {"a": 3.497, "b": 12.941, "c": 15.649}, "sites": [["Ni", "4c", 0, 0.2035, 0.25], ["Ta", "8f", 0, 0.2777, 0.611], ["Se", "4c", 0, 0.8265, 0.25], ["Se", "8f", 0, 0.0834, 0.1393], ["Se", "8f", 0, 0.3532, 0.0487]], "relaxed_in": "r²SCAN+rVV10", "starting_structure": "a calculated one from the Materials Project"}, "values": {"mean_charges_e": {"Ni": 0.06, "Ta": 1.81, "Se": -0.73}, "charges_of_unlike_sites_e": {"Se1": -0.66, "Se2": -0.66, "Se3": -0.84}, "mean_basin_volumes_Å3": {"Ni": 12.2, "Ta": 13.0, "Se": 27.7}}, "ground_state": {"method": "r²SCAN+rVV10", "program": "our DFT code", "energy_above_hull_meV_per_atom": 0, "magnetic_order": "none"}, "notes_on_the_results": {"notes": ["The remaining notes are on the crystal's structure and ground state.", "The ground state's bands, in r²SCAN+rVV10, touch or overlap only slightly, and that functional can close a real gap."]}, "run_times": {"this_property": ["Our DFT code, r²SCAN+rVV10 single point with Bader charges (16 atoms, 324 k-points): 27 s on 16 vCPUs (AMD EPYC)."]}}